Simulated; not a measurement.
{"formula": "Ca3GeO", "space_group": "Pnma", "property": "elastic stiffness", "method": {"name": "r²SCAN, from the stresses under small strains with the atoms relaxed, at 0 K", "program": "dft", "known_error": "In our tests of r²SCAN on semiconductors and insulators without moments, the bulk modulus was typically 6% from the measured one (167 crystals), and the shear modulus 4%, mostly too high (57)."}, "caution": "Some of these results are doubtful; see the notes after them.", "values": {"bulk_modulus_GPa": null, "shear_modulus_GPa": null, "young_modulus_GPa": null, "poisson_ratio": null, "elastically_stable": null, "elastic_constants_GPa": null, "density_g_per_cm3": 3.32}, "structure": {"cell": {"a": 6.649, "b": 9.413, "c": 6.669}, "sites": [["Ca", "4c", 0.002, 0.25, 0.0383], ["Ca", "8d", 0.2351, 0.0195, 0.7351], ["Ge", "4c", 0.4933, 0.25, 0.9989], ["O", "4a", 0, 0, 0]], "relaxed_in": "r²SCAN", "starting_structure": "a calculated one from the Alexandria database"}, "ground_state": {"method": "r²SCAN", "program": "dft", "energy_above_hull_meV_per_atom": 0, "magnetic_order": "none"}, "notes_on_the_results": {"notes": ["A strain of about 1% moves atoms by up to 0.35 Å, too far for the stresses to be taken as linear in it, so there are no reliable elastic constants. The crystal is very soft along that motion, or unstable. Atoms of the site Ca2, counting that element's sites in the structure's order, move furthest, one of them roughly along [101], under the strain ε₃ = −1%, ε₆ = +1.5% (x along a and y in the plane of a and b).", "A linear fit to the stresses all the same gives, in GPa, C₁₁ = 134, C₁₂ = 26.4, C₁₃ = 29.8, C₂₂ = 125, C₂₃ = 32.1, C₃₃ = 125, C₄₄ = 51.5, C₅₅ = 44.0, C₆₆ = 37.4 (atoms relaxed under strains of about 1%, x along a and y in the plane of a and b). Hill's mean of those gives a bulk modulus of 62.2 GPa and a shear modulus of 45.9 GPa. These numbers may be far off, and don't count as results.", "The remaining notes are on the crystal's structure and ground state.", "In r²SCAN, a gap as narrow as this crystal's is often half the real one, or less."]}, "run_times": {"this_property": ["r²SCAN relaxation in a fixed cell for the elastic constants, 6 runs (20 atoms, 800 k-points): from 5.7 min (4 steps) to 20 min (14 steps) on 16 vCPUs (AMD EPYC), summing to 75 min."]}}